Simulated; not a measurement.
{"subject": "Segregation of Sb in place of Si to the coincidence interface of tetragonal WSi2(110) with Ta-terminated WC-type TaN(0001)", "series": ["Guests in place of Si at the coincidence interface of tetragonal WSi2(110) with Ta-terminated WC-type TaN(0001), in which the guest changes", "Sb in place of Si at the interfaces of WSi2 (C11b), in which the other material or the faces that meet changes"], "method": "Plane-wave PAW r²SCAN, at a cutoff of 510 eV, with no spin–orbit coupling, zero-point energy or entropy. The periodic cell has 135 sites and one guest for every 0.71 nm² of the interface, 9.0 Å from its images. Its size is fixed, and its second interface, whose atoms are held, is 13.7 Å away across the WSi2. The learned potential PET-MAD proposed forms at the interface from 80 starts. r²SCAN relaxed 7 of those forms, mostly the likeliest to be lowest. The perfect crystal, in a cell of 81 sites, was searched likewise. Throughout, the perfect crystal included, the guest replaces one Si atom. It may prefer another sort of site, which isn't compared here. A guest beside a vacancy wasn't tried, and a large one may lie lower there. Nor was it tried on the sites of the TaN or inside that, where it may lie lower. Relaxations ran to 0.015 eV/Å, looser than the program's default, on 6 k-points with a Gaussian smearing of 0.25 eV. Each energy is a single point on 34 k-points, at a smearing of 0.15 eV, with a search for lower electronic states, extrapolated to no smearing. In those the program solves a few k-points and interpolates to the rest, which isn't its default, and the search's trials take a coarser mesh. The other cells' meshes are about as dense. The other methods are such single points on r²SCAN's lowest structures, scaled to their own volume of WSi2: PBEsol (480 eV, lengths × 0.9988) and RPBE (480 eV, lengths × 1.011). Neighbours are an element's atoms up to 1.25 times as far as its nearest. A segregation energy is a form's energy less that of the guest's lowest form in the perfect crystal, so a negative one means that the interface binds it. The perfect crystal's lowest form was also relaxed in r²SCAN in a cell of 432 sites. That changes its lowest energy by -0.06 eV in r²SCAN, -0.04 eV in PBEsol and -0.04 eV in RPBE, and the segregation energies count from there. Whether the guest would dissolve or precipitate isn't tested.", "known_errors": "In our tests on 6 cases at interfaces, twice the area moved the lowest segregation energy by 0.04 eV on average (8% of the mean size, and at most 0.11 eV), and the change in the work of separation by 0.07 eV on average (8% of the mean size, and at most 0.18 eV). Harder searches on other potentials found a form over 0.05 eV lower, in the bulk or at the interface, in none of 20 random cases, and on the faces in 4 of 20. None of those tests had a compound wire or SiO2. In MoSi2 and WSi2 a defect's energy can converge slowly with the cell's size. So a weak binding's sign may differ at a lower coverage. ", "lab_check": "Too few measurements could be compared to pass or fail our segregation energies at interfaces. Against the only one, a loosely measured enthalpy at Al's interface with Al₂O₃, r²SCAN bound the guest too weakly, by 57% of the measured size.", "clean_interface": {"method": "r²SCAN", "surface_cells_of_wire_and_partner": [4, 9], "angle_between_their_shortest_lattice_vectors_deg": 0.2, "wire_strain_percent": 0, "partner_principal_strains_percent": [3.1, 2.3], "wire_thickness_A": 13.7, "partner_thickness_A": 11.0, "wire_atoms_in_a_full_layer": 12, "wire_atoms_added_at_the_interface": 0, "wires_outer_layers": [{"atoms": 12, "spacing_from_the_partners_first_layer_A": 2.37}], "pairs_across_the_interface": {"Si-N": {"shortest_A": 3.71}, "Si-Ta": {"shortest_A": 2.53, "within_3.37_A": {"pairs_per_nm2": 26.8, "mean_A": 2.85}}, "W-N": {"shortest_A": 3.86}, "W-Ta": {"shortest_A": 2.58, "within_3.98_A": {"pairs_per_nm2": 24.0, "mean_A": 3.27}}}, "work_of_separation_J_m2": 4.76, "work_of_parting_one_layer_within_the_wire_J_m2": 4.04, "found_by": "learned potentials' searches over translations and the number of the wire's formula units, with the lowest forms relaxed in r²SCAN. The orientation and termination were chosen, and the interface was kept sharp."}, "in_the_perfect_crystal": [{"form": "in place of Si", "r²SCAN": {"site_without_the_guest": {"neighbours": "9 Si at a mean 2.88 Å and 5 W at a mean 2.61 Å", "Voronoi_volume_A3": 13.4}, "guest_to_neighbours_A": {"W": [2.64, 2.68, 2.68, 2.68, 2.68], "Si": [2.69, 2.71, 2.71, 2.71, 2.71, 3.23, 3.23, 3.23, 3.23]}, "guest_Voronoi_volume_A3": 14.5, "largest_move_of_the_host_A": 0.1, "guest_Bader_charge_e": -0.04}}], "at_the_interface": [{"form": "in place of Si, 1.1 Å from the plane (the roomiest site)", "such_places_per_nm2": 1.41, "r²SCAN": {"site_without_the_guest": {"neighbours": "4 Si at a mean 2.64 Å, 4 W at a mean 2.67 Å and 2 Ta at a mean 2.77 Å", "Voronoi_volume_A3": 14.6}, "guest_to_neighbours_A": {"Si": [2.64, 2.72, 2.79, 2.81], "W": [2.69, 2.71, 2.72, 2.86], "Ta": [2.73, 2.9, 3.18]}, "guest_Voronoi_volume_A3": 15.8, "largest_move_of_the_host_A": 0.16, "guest_Bader_charge_e": -0.28, "segregation_energy_eV": -0.54}}, {"form": "in place of Si, 1.0 Å from the plane", "such_places_per_nm2": 1.41, "r²SCAN": {"site_without_the_guest": {"neighbours": "4 Si at a mean 2.63 Å, 4 W at a mean 2.70 Å and 3 Ta at a mean 2.85 Å", "Voronoi_volume_A3": 14.4}, "guest_to_neighbours_A": {"Si": [2.64, 2.66, 2.79, 2.89], "W": [2.68, 2.73, 2.74, 2.86], "Ta": [2.74, 2.83, 3.08]}, "guest_Voronoi_volume_A3": 15.6, "largest_move_of_the_host_A": 0.17, "guest_Bader_charge_e": -0.3, "segregation_energy_eV": -0.52}}, {"form": "in place of Si, 1.1 Å from the plane", "such_places_per_nm2": 1.41, "r²SCAN": {"site_without_the_guest": {"neighbours": "4 W at a mean 2.62 Å, 4 Si at a mean 2.64 Å and 2 Ta at a mean 2.77 Å", "Voronoi_volume_A3": 14.3}, "guest_to_neighbours_A": {"W": [2.63, 2.69, 2.71, 2.8], "Ta": [2.69, 2.96], "Si": [2.72, 2.73, 2.75, 2.76, 3.26, 3.33]}, "guest_Voronoi_volume_A3": 15.6, "largest_move_of_the_host_A": 0.13, "guest_Bader_charge_e": -0.26, "segregation_energy_eV": -0.34}}, {"form": "in place of Si, 1.1 Å from the plane", "such_places_per_nm2": 1.41, "r²SCAN": {"site_without_the_guest": {"neighbours": "4 Si at a mean 2.63 Å, 4 W at a mean 2.64 Å and 2 Ta at a mean 2.75 Å", "Voronoi_volume_A3": 14.3}, "guest_to_neighbours_A": {"Si": [2.63, 2.74, 2.75, 2.85], "W": [2.65, 2.71, 2.73, 2.76], "Ta": [2.71, 2.92, 3.34]}, "guest_Voronoi_volume_A3": 15.6, "largest_move_of_the_host_A": 0.19, "guest_Bader_charge_e": -0.26, "segregation_energy_eV": -0.33}}, {"form": "in place of Si, 1.1 Å from the plane", "such_places_per_nm2": 1.41, "r²SCAN": {"site_without_the_guest": {"neighbours": "4 W at a mean 2.61 Å, 4 Si at a mean 2.69 Å and 3 Ta at a mean 2.91 Å", "Voronoi_volume_A3": 14.4}, "guest_to_neighbours_A": {"W": [2.63, 2.68, 2.69, 2.75], "Si": [2.7, 2.76, 2.8, 2.83, 3.25, 3.34], "Ta": [2.72, 2.9, 3.26]}, "guest_Voronoi_volume_A3": 15.6, "largest_move_of_the_host_A": 0.13, "guest_Bader_charge_e": -0.31, "segregation_energy_eV": -0.26}}, {"form": "in place of Si, 1.1 Å from the plane", "such_places_per_nm2": 1.41, "r²SCAN": {"site_without_the_guest": {"neighbours": "4 Si at a mean 2.67 Å, 4 W at a mean 2.60 Å and 3 Ta at a mean 2.86 Å", "Voronoi_volume_A3": 14.0}, "guest_to_neighbours_A": {"W": [2.64, 2.65, 2.66, 2.77], "Si": [2.66, 2.75, 2.78, 2.83, 3.26], "Ta": [2.77, 2.8, 3.17]}, "guest_Voronoi_volume_A3": 15.2, "largest_move_of_the_host_A": 0.15, "guest_Bader_charge_e": -0.35, "segregation_energy_eV": -0.11}}, {"form": "in place of Si, 3.5 Å from the plane (the tightest site)", "such_places_per_nm2": 1.41, "r²SCAN": {"site_without_the_guest": {"neighbours": "5 Si at a mean 2.58 Å and 5 W at a mean 2.60 Å", "Voronoi_volume_A3": 13.1}, "guest_to_neighbours_A": {"Si": [2.6, 2.67, 2.7, 2.7, 2.72, 3.19, 3.21], "W": [2.64, 2.66, 2.67, 2.67, 2.68]}, "guest_Voronoi_volume_A3": 14.3, "largest_move_of_the_host_A": 0.14, "guest_Bader_charge_e": -0.06, "segregation_energy_eV": 0.23}}], "lowest_form": {"segregation_energy_eV": {"r²SCAN": -0.54, "PBEsol": -0.59, "RPBE": -0.56}, "agreement": "The methods agree on the sign. In r²SCAN, PBEsol and RPBE the interface binds the guest. They span 0.05 eV, or 8% of the largest."}, "cohesion": {"method": "The cell is parted between its two materials by 13 Å of vacuum, with a dipole correction, and relaxed. The change in the work of separation is the guest's energy on the faces less that in its lowest form at the interface (Rice and Wang's measure), so a positive one strengthens it and a negative one embrittles it. This is ideal brittle parting, with no plasticity, and it matters only as far as the guest gathers there. r²SCAN relaxed 2 of the potential's forms on the faces. The two materials stay joined at the cell's second interface.", "lab_check": "This sort missed its lab check, of the sign of a guest's effect on adhesion. With the guest in the lowest form that counted on either face, r²SCAN (in some cases r²SCAN+rVV10) had the right sign in 12 of 13 cases where it lowers a measured adhesion, and in 6 of 11 where it raises one (3 of 11 before we found values on oxides' faces unsound, and stopped counting them). With the guest kept on the wire's face those were 9 of 13 and 9 of 11. Most of the measurements are loose, and a bare face can be far more reactive than a real one.", "doubts": ["Some of these results are doubtful; see the notes after them."], "with_the_guest_on_the_face_of_the_wire": {"form": "in place of Si, 1.3 Å beyond the outermost plane of the face of WSi2", "r²SCAN": {"site_without_the_guest": {"neighbours": "4 Si at a mean 2.62 Å and 4 W at a mean 2.62 Å"}, "guest_off_that_site_A": 1.34, "guest_to_neighbours_A": {"Si": [2.8, 3.06, 3.06], "W": [2.96, 2.96, 3.06]}, "largest_move_of_the_host_A": 0.09, "guest_Bader_charge_e": -0.15, "change_in_work_function_eV": 0.22, "segregation_energy_eV": -3.07}, "change_in_work_of_separation_eV_per_guest": {"r²SCAN": -2.54, "PBEsol": -2.18, "RPBE": -2.43}, "at_this_coverage": {"r²SCAN": {"J_m2": -0.57, "percent_of_the_clean_work": -12.1}}, "agreement": "The methods agree on the sign. In r²SCAN, PBEsol and RPBE it lowers the work of this parting, which isn't the easiest. They span 0.36 eV, or 14% of the largest."}, "with_the_guest_on_the_face_of_the_other_material": {"form": "2.2 Å beyond the outermost plane of the face of TaN, with one Si site left empty on the other face", "r²SCAN": {"site_without_the_guest": {"neighbours": "4 Si at a mean 2.62 Å and 4 W at a mean 2.62 Å"}, "guest_to_neighbours_A": {"Ta": [2.81, 2.82, 2.84], "N": [3.61]}, "largest_move_of_the_host_A": 0.07, "guest_Bader_charge_e": -0.66, "change_in_work_function_eV": 0.06, "segregation_energy_eV": -3.92}, "change_in_work_of_separation_eV_per_guest": {"r²SCAN": -3.39, "PBEsol": -2.75, "RPBE": -3.27}, "at_this_coverage": {"r²SCAN": {"J_m2": -0.77, "percent_of_the_clean_work": -16.1}}, "agreement": "The methods agree on the sign. In r²SCAN, PBEsol and RPBE it lowers the work of separation of the interface. They span 0.64 eV, or 19% of the largest."}, "notes_on_the_results": {"doubts": ["In r²SCAN, on the faces, the cell without the guest is magnetic, which may be an artefact.", "The clean WSi2 parts more easily within itself, so this isn't where the joint would break, and its own atoms may also gain by staying on the other face."]}}, "structure": {"about": "The lowest form at the interface, relaxed in r²SCAN, in Å, from the guest outwards. The interface is normal to z.", "cell": [[9.029, 0.0, 0.0], [4.46, 7.851, 0.0], [-0.123, 0.212, 24.719]], "atoms": "Sb 0.00 0.00 0.00; Si 2.25 -1.37 0.05; W -0.04 -2.68 -0.21; W 2.26 1.49 -0.23; Si -0.15 2.71 -0.16; W -2.38 1.31 -0.23; Ta -1.03 1.05 2.31; Si -2.42 -1.32 -0.43; Si 1.09 0.70 -2.50; W -1.21 -0.65 -2.50; Ta 0.55 -1.67 2.31; Ta 2.02 0.86 2.30; Si 1.06 -1.95 -2.45; Si -1.23 1.96 -2.47; Ta -2.40 -1.62 2.12; N -0.95 -0.76 3.69; N 0.54 1.85 3.69; W 3.30 -0.63 -2.47; Ta 0.61 3.57 2.19; W 1.02 3.29 -2.49; Si -1.19 -3.27 -2.46; Si -3.48 0.67 -2.46; N 2.07 -0.82 3.73; Si 4.41 -0.06 -0.12; Si -2.35 -3.83 -0.11; Si 2.22 -3.90 -0.39; Si 3.30 1.99 -2.47; Si -3.48 -1.97 -2.54; Si -0.10 0.01 -4.76; N -2.50 1.85 3.65; N 0.57 -3.39 3.65; Si 4.52 2.62 -0.10; Ta -0.95 0.98 5.10; W -4.59 -2.61 -0.26; Si 2.18 -1.29 -4.73; W 2.16 1.32 -4.75; Ta 0.57 -1.64 5.11; N 3.52 1.84 3.66; W -0.07 -2.61 -4.74; Si -0.10 2.63 -4.74; N -3.94 -0.75 3.65; Ta 3.45 3.59 2.17; Si -2.33 -1.29 -4.75; W -2.36 1.31 -4.75; N -2.41 -3.38 3.64; Ta 5.00 1.01 2.19; Ta 2.05 0.97 5.11; Ta -2.44 -1.64 5.06; Ta -5.39 -1.63 2.25; Ta 0.53 3.60 5.05; Si 4.41 0.01 -4.73; Ta -3.97 0.98 5.07; Si 2.18 -3.93 -4.76; Si -2.33 -3.93 -4.75; N -0.94 -0.77 6.52; Ta -2.48 3.59 5.05; N 0.55 1.85 6.51; N 2.07 -0.77 6.53; W 5.54 3.28 -2.50; Si 4.41 2.63 -4.76; Si -5.69 -3.25 -2.53; W -4.59 -2.61 -4.76; Si 1.03 0.67 -7.02; Ta 3.54 3.59 5.06; W -1.23 -0.65 -7.01; N -2.47 1.85 6.50; Si 1.03 -1.96 -7.00; N 0.58 -3.38 6.51; N -5.44 -3.39 3.63; Si -1.25 1.97 -7.01; Ta -5.44 -1.65 5.08; N -3.94 -0.76 6.50; N 3.57 1.85 6.52; N -2.42 -3.38 6.49; Ta 6.50 3.61 2.13; W 3.29 -0.65 -7.00; W 1.00 3.28 -7.02; Si -1.21 -3.26 -7.00; Si -3.48 0.67 -7.00; Si 3.26 1.97 -7.02; Ta -0.94 0.98 7.94; Si -3.49 -1.97 -7.03; Ta 0.58 -1.64 7.97; Ta 2.07 0.98 7.96; Ta -2.42 -1.64 7.94; Ta 0.54 3.60 7.90; Ta -3.94 0.98 7.95; Ta -2.47 3.60 7.91; N -5.44 -3.39 6.48; Si -0.12 0.01 -9.29; Ta 3.55 3.60 7.95; N -0.93 -0.76 9.39; W 5.52 3.28 -7.02; N 0.57 1.87 9.34; Si 2.17 -1.30 -9.23; W 2.14 1.30 -9.27; W -0.11 -2.62 -9.26; Si -5.71 -3.27 -7.03; N 2.10 -0.76 9.38; W -2.37 1.32 -9.27; Si -2.37 -1.31 -9.29; Si -0.12 2.62 -9.33; Ta -5.44 -1.63 7.92; N -2.43 1.84 9.34; N 0.60 -3.39 9.37; N -3.90 -0.76 9.35; N 3.59 1.86 9.36; Si 4.38 -0.01 -9.23; N -2.42 -3.40 9.34; Si 2.18 -3.92 -9.31; Si -2.34 -3.93 -9.30; Si 4.38 2.63 -9.29; W -4.60 -2.62 -9.28; Ta -0.88 0.95 10.79; Ta 0.60 -1.67 10.89; Ta 2.11 1.06 10.81; Ta -2.40 -1.69 10.80; N -5.47 -3.35 9.27; Ta 0.43 3.67 10.69; Si 1.06 -1.98 -11.33; Ta -2.47 3.57 10.73; Ta -3.89 0.99 10.88; W -1.29 -0.64 -11.52; Si 0.97 0.60 -11.60; Si -3.55 0.62 -11.32; Si -1.30 2.02 -11.66; Ta 3.52 3.52 10.84; W 3.23 -0.67 -11.50; W 1.10 3.21 -11.51; Si -1.19 -3.19 -11.62; Ta -5.40 -1.61 10.75; Si 3.30 1.88 -11.62; Si -3.59 -1.94 -11.64; W 5.48 3.30 -11.53; Si -5.69 -3.31 -11.77"}, "run_times": ["relaxations with the learned potential PET-MAD, which propose the guest's sites, 3 runs (81 to 135 atoms): 53 to 218 s each on 16 vCPUs (AMD EPYC, Intel Xeon).", "r²SCAN relaxation, 12 runs (81 to 135 atoms): 39 to 518 s each on 8 vCPUs (AMD EPYC, Intel Xeon).", "r²SCAN single point, with a search for lower electronic states, in the DFT code, 4 runs (81 atoms): 181 to 464 s each on 8 vCPUs (AMD EPYC, Intel Xeon).", "PBEsol stresses of the perfect crystal, for its lattice, in the DFT code (3 atoms): 22 s on 16 vCPUs (AMD EPYC).", "PBEsol single point, with a search for lower electronic states, in the DFT code, 4 runs (81 atoms): 87 to 313 s each on 8 vCPUs (AMD EPYC, Intel Xeon).", "RPBE stresses of the perfect crystal, for its lattice, in the DFT code (3 atoms): 25 s on 16 vCPUs (AMD EPYC).", "RPBE single point, with a search for lower electronic states, in the DFT code, 4 runs (81 atoms): 94 to 336 s each on 8 vCPUs (AMD EPYC, Intel Xeon).", "r²SCAN single point, with a search for lower electronic states, in the DFT code, 8 runs (135 atoms): 541 to 1,744 s each on 16 vCPUs (AMD EPYC, Intel Xeon).", "PBEsol single point, with a search for lower electronic states, in the DFT code (135 atoms): 519 s on 16 vCPUs (AMD EPYC).", "PBEsol single point, with a search for lower electronic states, in the DFT code, 2 runs (135 atoms): 25 to 65 s each on one H200.", "RPBE single point, with a search for lower electronic states, in the DFT code (135 atoms): 918 s on 16 vCPUs (Intel Xeon).", "RPBE single point, with a search for lower electronic states, in the DFT code, 2 runs (135 atoms): 36 to 62 s each on one H200.", "r²SCAN relaxation, in which at least one calculation stopped for want of memory, 4 runs: 532 to 1,069 s each on 8 vCPUs (AMD EPYC, AMD EPYC 9755, Intel Xeon).", "r²SCAN relaxation (135 atoms): 15 s on one H200.", "r²SCAN relaxation, 3 runs (135 to 432 atoms): 15 to 22 s each on one H100.", "r²SCAN relaxation (135 atoms): 471 s on 16 vCPUs (AMD EPYC).", "r²SCAN single point, with a search for lower electronic states, in the DFT code (135 atoms): 140 s on one H200.", "r²SCAN single point, with a search for lower electronic states, in the DFT code, 4 runs (135 to 432 atoms): 41 to 174 s each on one H100.", "PBEsol single point, with a search for lower electronic states, in the DFT code, 4 runs (135 to 432 atoms): 22 to 63 s each on one H100.", "RPBE single point, with a search for lower electronic states, in the DFT code, 4 runs (135 to 432 atoms): 23 to 70 s each on one H100."]}